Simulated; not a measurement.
{"formula": "GaN", "space_group": "P6_3mc", "property": "the elastic constants, and the bulk, shear and Young's moduli", "method": {"name": "small strains, starting from the crystal as relaxed in PBEsol", "program": "our DFT code", "run_in": "PBEsol", "as_run": ["Our DFT code strained the relaxed crystal, in PBEsol."], "in_general": "The cell is strained slightly along each independent direction, its atoms are relaxed, and the elastic constants are read from the stresses, in the ground state's own method and magnetic order. The moduli are Hill's means for a dense polycrystal at 0 K. They say how a perfect crystal gives at first, and nothing of when it yields or breaks. Our DFT code, VASP or ABINIT gives the forces and stresses, and our own scripts fit the constants to them. Outside our DFT code they also relax the atoms, and they correct VASP's stress for its cutoff."}, "notes": ["Our DFT code strained the relaxed crystal, in PBEsol."], "structure": {"cell": {"a": 3.183, "c": 5.185}, "sites": [["Ga", "2b", "1/3", "2/3", 0], ["N", "2b", "1/3", "2/3", 0.3767]], "relaxed_in": "PBEsol", "starting_structure": "a calculated one from the Materials Project"}, "values": {"bulk_modulus_in_GPa": 189, "shear_modulus_in_GPa": 107, "Young's_modulus_in_GPa": 271}, "notes_on_the_results": {"notes": ["Elastic constants in GPa (atoms relaxed under strains of about 1%, x along a and y in the plane of a and b): C₁₁ = 345, C₁₂ = 128, C₁₃ = 93.0, C₃₃ = 382, C₄₄ = 91.5.", "A polycrystal, by Hill's mean: bulk modulus 189 GPa, shear modulus 107 GPa, Young's modulus 271 GPa, Poisson's ratio 0.26."]}, "run_times": {"this_calculation": ["Our DFT code, PBEsol relaxation in a fixed cell for the elastic constants, 4 runs (4 atoms, 486 k-points, 3 steps): 4 to 20 s each on 4 vCPUs (Intel Xeon), summing to 39 s."]}}